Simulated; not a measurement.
{"formula": "ScZr3Al8", "space_group": "R3m", "property": "plasma frequency and Fermi velocity", "method": {"name": "r²SCAN", "program": "The DFT code and BoltzTraP2 26.3.1", "known_error": "In our tests on 28 metals, its plasma frequencies missed the measured ones by 13% in the median and were mostly too high, most of all in the magnets Fe and FeSn, at 1.7 and 2.6 times the measured."}, "notes": ["BoltzTraP2 interpolated the bands from 290 irreducible k-points. The sums over the Fermi surface are at 300 K, without spin–orbit coupling. The plasma frequency is Drude's, unscreened. All electrons are taken to have one mean free path λ, which isn't calculated. Correlations that make electrons heavier are left out.", "These are the figures of the magnetic order that is given, and can change much with that order."], "caution": "The crystal's structure or ground state is in some doubt; see the notes after the results.", "structure": {"cell": {"a": 5.312, "c": 26.015}, "sites": [["Sc", "3a", 0, 0, 0], ["Zr", "3a", 0, 0, 0.1251], ["Zr", "3a", 0, 0, 0.4998], ["Zr", "3a", 0, 0, 0.6245], ["Al", "3a", 0, 0, 0.3123], ["Al", "3a", 0, 0, 0.8122], ["Al", "9b", 0.1666, 0.8334, 0.3959], ["Al", "9b", 0.167, 0.833, 0.8953]], "relaxed_in": "r²SCAN", "starting_structure": "a calculated one from the Alexandria database"}, "values": {"plasma_frequency_eV": 2.01, "rms_fermi_velocity_1e5_m_per_s": 2.4, "resistivity_times_mean_free_path_1e-16_ohm_m2": 33.0, "lowest_plasma_frequency_eV": 1.97, "highest_plasma_frequency_eV": 2.09, "resistivity_times_mean_free_path_along_best_axis_1e-16_ohm_m2": 32.0, "resistivity_times_mean_free_path_along_worst_axis_1e-16_ohm_m2": 33.6, "spin_polarisation_of_current_percent": -18}, "ground_state": {"method": "r²SCAN", "program": "dft", "energy_above_hull_meV_per_atom": 4, "magnetic_order": "ferromagnetic", "kind_of_order_is_decided_in_this_method": false}, "notes_on_the_results": {"notes": ["The plasma frequency is 1.97 eV in the ab plane and 2.09 along c, with a root mean square of 2.01.", "The resistivity times λ is 33.6 × 10⁻¹⁶ Ω m² in the ab plane and 32.0 along c, with a harmonic mean of 33.0.", "The mean plasma frequency is 1.28 eV for the majority spin and 1.54 eV for the minority spin, which add in squares. In these sums the two spins have 0.31 and 0.16 states per eV and atom, with root-mean-square velocities of 1.88 and 3.19 × 10⁵ m/s. With one relaxation time, the current's spin polarisation is 18%, in favour of the minority spin.", "The remaining notes are on the crystal's structure and ground state.", "The magnetic order is undecided, since the lowest states are too close to rank with confidence. DFT often gives a metal weak moments that the real one lacks, so this one's may not be real."]}, "run_times": {"this_property": ["r²SCAN single point with band energies, 5 runs (12 atoms, 500 k-points, spin-polarised): from 22 s (bands at 132 k-points) to 54 s (bands at 320 k-points) on 16 vCPUs (AMD EPYC), summing to 3.0 min.", "BoltzTraP2, band interpolation and Boltzmann transport, 3 runs (12 atoms, 10 bands): from 3 s (48 irreducible k-points) to 4 s (290 irreducible k-points) on 4 vCPUs (AMD EPYC), summing to 11 s.", "Together these used 48 vCPU-minutes."]}}